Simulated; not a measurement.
{"property": "core-level binding energies and their shifts (XPS)", "surface": "bare Rh(111)", "species": "SiH(NMe2)3 (tris(dimethylamino)silane), after a reaction on the surface. It is split into C6H18N3Si (bonded to the surface's Rh) and H (bonded to the surface's Rh). Within the adsorbate 1 Si–H bond opened.", "structure_from": "r²SCAN+rVV10 in our DFT code relaxed it, after a search with a learned potential. That search was for the whole adsorbate and met this product on the way, so other products may lie lower, and the barrier to it wasn't calculated. In that functional it lies at -3.69 eV from the clean slab and the free adsorbate.", "series": ["Core levels of the products of the adsorption of the dimethylaminosilanes on bare Rh(111), changing the number of amino groups", "Core levels of the products of the adsorption of SiH(NMe2)3 on the close-packed faces of bare metals, changing the metal"], "slab": "The slab was cut from the bulk crystal, with 4 atomic layers. The lowest 2 are held at the bulk's places. Here its cell has 64 Rh, Si, 19 H, 6 C and 3 N in all, on 0.99 nm², which makes 1.01 of the added species per nm².", "definition": "A binding energy is the energy that takes one electron out of that atom's core shell, with the other electrons relaxed and the nuclei held, as in the main line of an X-ray photoelectron spectrum (XPS). It counts from the Fermi level. For a shift from a gas, the clean face's work function is added. A shift is this line less the other, so that a positive one is a higher binding energy. Its initial-state part is the change in the depth of the shell's Kohn–Sham level without a hole, and its final-state part is the rest, which is negative where the hole is better screened. Satellites, multiplets and vibrations are left out.", "method": "Plane-wave PAW DFT in VASP 6.6.1, in r²SCAN, RPBE and PBEsol, all on that one structure, with a cutoff of 450 eV, real-space projectors, Gaussian smearing of 0.15 eV, a Γ-centred 3×3 mesh, and the Coulomb kernel cut off across the vacuum. The PAW files are Rh, Si_GW, H, C and N_GW. Each energy is the difference of two self-consistent total energies, with and without the hole (ΔSCF). The hole is spherical and has no spin, and the rest of the core is frozen. The runs have no spin. The electron goes to the Fermi level. Our own classical correction, for a charge and its mirror image with the calculated dipole, takes out the repulsion of the hole's periodic images. Charges are Bader's, from critic2, and count the hole's own. They're only a rough guide to a shift, since a hole makes its atom's basin swell, and the border between two atoms of one element moves easily. So a species' gain of Bader electrons overstates what the hole draws from the slab, most of all where its atom is bonded to the surface. A bond here is a distance within about 0.4 Å of the sum of two covalent radii. For H that is 0.3 Å, so a line's fragment may be named without an H that bridges to the surface.", "scale": "The calculation gives only differences, so each functional is made to match one measured line of each element, which no shift depends on: Si 2p3/2 at 107.1 eV in SiH4 gas (our estimate from the 107.3 eV that Ozaki et al., 2016 give for Si 2p, which we take for the doublet's centre); N 1s at 405.52 eV in NH3 gas (as given by Jana and Herbert, 2023); C 1s at 290.84 eV in CH4 gas (as given by Wang and Chong, 2025); Rh 3d5/2 at 307.2 eV from the Fermi level in rhodium (as given by the X-Ray Data Booklet).", "known_errors": "Our lab check was on faces of metals, clean and with atoms or small molecules. r²SCAN missed 19 measured shifts of the substrate's own top atoms by 0.07 eV on average, or 20% of their mean size (RPBE by 0.06 eV and PBEsol by 0.06 eV), and by 0.1 at most, and had the right sign in 15 of the 15 of 0.2 eV or more. It missed 34 binding energies by 0.20 eV on average, or 0.05% (RPBE by 0.26 eV and PBEsol by 0.27 eV), and by 0.7 at most. In a change of those from one species or surface to another it missed by 0.29 eV, or 23% of the changes' mean size. That met our own marks. It had no case like this one, with such a species on this sort of substrate, so these values' errors may be larger. On the molecules by which we chose the PAW files, r²SCAN's shifts differed on average from those of all-electron PySCF, whose whole core relaxes, by 0.18 eV for Si (7%; 6 molecules; 0.11 eV in the final-state part alone), 0.04 eV for N (1%; 8 molecules; 0.02 eV in the final-state part alone) and 0.05 eV for C (1%; 10 molecules; 0.03 eV in the final-state part alone). No all-electron calculation has tested the frozen core of Rh. In tests on Al, Cu or Ru, a line moved by 0.02 eV on average and 0.07 at most with the holes twice as far apart, at the same coverage (6 holes, in PBEsol); by 0.01 eV on average and 0.02 at most with a finer k-mesh (6 holes, in PBEsol); by 0.04 eV on average and 0.14 at most with a cutoff of 600 eV and exact projectors (6 holes, in r²SCAN). At the top of a tall species the holes' distance moved one by 0.11 eV. No thicker slab of a metal was tested. No shift of a surface species from a free molecule was checked against measurements, and such a one also has the error of the face's vacuum level. The lines are for this coverage, and include the field of the species in the other cells. In three PBEsol tests outside metals, a quarter of the coverage moved a line by 0.14 to 0.37 eV, or 14 to 27% of the species' change to the vacuum level. A line also depends on its structure: bonds 0.02 Å shorter moved one molecule's Hf 4f by 0.22 eV.", "substrate": {"about": "Its own lines are of a hole in a supercell of 64 atoms of the bulk crystal, at the slab's calculated lattice. The scales' crystals have lattices of their own, so even a pure metal's line can differ a little from the one that sets its scale.", "binding_energy_eV": {"Rh 3d5/2": {"r²SCAN": 307.22, "RPBE": 307.22, "PBEsol": 307.22}}, "clean_face's_work_function_eV": {"r²SCAN": 5.14, "RPBE": 4.97, "PBEsol": 5.29}, "work_function_with_the_species_in_r²SCAN_eV": 3.51}, "lines": [{"line": "Si 2p3/2", "atom": "Si1", "which_is": "Si in C6H18N3Si, bonded to 3 N, and to 2 Rh of the surface", "atoms_like_it_with_itself": 1, "bond_lengths_ang": {"N": [1.73, 1.83, 1.83], "surface Rh": [2.3, 2.64]}, "height_over_the_clean_face's_outermost_heavy_atom_ang": 2.1, "binding_energy_eV": {"r²SCAN": 100.78, "RPBE": 100.77, "PBEsol": 100.73}, "shifts": [{"from": "free SiH(NMe2)3's Si bonded to H and 3 N", "eV": {"r²SCAN": -0.25, "RPBE": -0.33, "PBEsol": -0.06}, "initial-state_part_in_r²SCAN_eV": 2.37, "final-state_part_in_r²SCAN_eV": -2.62}], "in_r²SCAN": {"bader_charge_without_and_with_the_hole_e": [2.51, 1.94], "species'_gain_of_bader_electrons_with_the_hole": 1.19, "correction_for_the_hole's_images_already_included_eV": -0.02}}, {"line": "N 1s", "atom": "N2", "which_is": "N in C6H18N3Si, bonded to 2 C and Si, and to Rh of the surface", "atoms_like_it_with_itself": 2, "bond_lengths_ang": {"C": [1.47, 1.48], "Si": [1.83], "surface Rh": [2.17]}, "height_over_the_clean_face's_outermost_heavy_atom_ang": 2.3, "binding_energy_eV": {"r²SCAN": 398.98, "RPBE": 398.98, "PBEsol": 399.09}, "shifts": [{"from": "free SiH(NMe2)3's N bonded to 2 C and Si", "eV": {"r²SCAN": 0.36, "RPBE": 0.26, "PBEsol": 0.47}, "initial-state_part_in_r²SCAN_eV": 3.12, "final-state_part_in_r²SCAN_eV": -2.76}], "in_r²SCAN": {"bader_charge_without_and_with_the_hole_e": [-1.4, -1.28], "species'_gain_of_bader_electrons_with_the_hole": 0.7, "correction_for_the_hole's_images_already_included_eV": -0.02}}, {"line": "C 1s", "atom": "C3", "which_is": "C in C6H18N3Si, bonded to 3 H and N", "atoms_like_it_with_itself": 1, "bond_lengths_ang": {"H": [1.09, 1.1, 1.1], "N": [1.45]}, "height_over_the_clean_face's_outermost_heavy_atom_ang": 3.6, "doubt": "With a hole in every cell the work function is under 2 eV, so the species probably draws too many electrons. In one such test, putting the holes twice as far apart cut those by 30%, and the line by 0.11 eV.", "binding_energy_eV": {"r²SCAN": 285.46, "RPBE": 285.44, "PBEsol": 285.33}, "shifts": [{"from": "free SiH(NMe2)3's C bonded to 3 H and N", "eV": {"r²SCAN": -0.53, "RPBE": -0.64, "PBEsol": -0.49}, "initial-state_part_in_r²SCAN_eV": 1.24, "final-state_part_in_r²SCAN_eV": -1.77}], "in_r²SCAN": {"bader_charge_without_and_with_the_hole_e": [0.33, -0.75], "species'_gain_of_bader_electrons_with_the_hole": 0.54, "correction_for_the_hole's_images_already_included_eV": -0.11}}, {"line": "C 1s", "atom": "C4", "which_is": "C in C6H18N3Si, bonded to 3 H and N", "atoms_like_it_with_itself": 5, "bond_lengths_ang": {"H": [1.09, 1.1, 1.1], "N": [1.47]}, "height_over_the_clean_face's_outermost_heavy_atom_ang": 2.9, "binding_energy_eV": {"r²SCAN": 285.52, "RPBE": 285.47, "PBEsol": 285.38}, "shifts": [{"from": "free SiH(NMe2)3's C bonded to 3 H and N", "eV": {"r²SCAN": -0.47, "RPBE": -0.61, "PBEsol": -0.44}, "initial-state_part_in_r²SCAN_eV": 1.8, "final-state_part_in_r²SCAN_eV": -2.27}], "in_r²SCAN": {"bader_charge_without_and_with_the_hole_e": [0.31, -0.8], "species'_gain_of_bader_electrons_with_the_hole": 0.58, "range_of_the_like_atoms'_initial-state_shifts_from_this_one_eV": [-0.06, 0.02], "correction_for_the_hole's_images_already_included_eV": -0.04}}, {"line": "N 1s", "atom": "N5", "which_is": "N in C6H18N3Si, bonded to 2 C and Si", "atoms_like_it_with_itself": 1, "bond_lengths_ang": {"C": [1.45, 1.45], "Si": [1.73]}, "height_over_the_clean_face's_outermost_heavy_atom_ang": 3.5, "doubt": "With a hole in every cell the work function is under 2 eV, so the species probably draws too many electrons. In one such test, putting the holes twice as far apart cut those by 30%, and the line by 0.11 eV.", "binding_energy_eV": {"r²SCAN": 398.37, "RPBE": 398.37, "PBEsol": 398.45}, "shifts": [{"from": "free SiH(NMe2)3's N bonded to 2 C and Si", "eV": {"r²SCAN": -0.24, "RPBE": -0.35, "PBEsol": -0.17}, "initial-state_part_in_r²SCAN_eV": 1.57, "final-state_part_in_r²SCAN_eV": -1.81}], "in_r²SCAN": {"bader_charge_without_and_with_the_hole_e": [-1.54, -1.32], "species'_gain_of_bader_electrons_with_the_hole": 0.71, "correction_for_the_hole's_images_already_included_eV": -0.11}}, {"line": "Rh 3d5/2", "atom": "Rh6", "which_is": "surface Rh bonded to H and 9 Rh, and to Si of the species", "atoms_like_it_with_itself": 1, "bond_lengths_ang": {"H": [1.77], "Rh": "2.69 to 2.80", "species Si": [2.3]}, "height_over_the_clean_face's_outermost_heavy_atom_ang": 0.2, "binding_energy_eV": {"r²SCAN": 307.12, "RPBE": 307.09, "PBEsol": 307.04}, "shifts": [{"from": "the substrate's own line", "eV": {"r²SCAN": -0.1, "RPBE": -0.13, "PBEsol": -0.18}, "initial-state_part_in_r²SCAN_eV": -0.41, "final-state_part_in_r²SCAN_eV": 0.31}], "in_r²SCAN": {"bader_charge_without_and_with_the_hole_e": [-0.41, -0.44], "correction_for_the_hole's_images_already_included_eV": 0.0}}, {"line": "Rh 3d5/2", "atom": "Rh7", "which_is": "surface Rh bonded to H and 9 Rh", "atoms_like_it_with_itself": 2, "bond_lengths_ang": {"H": [1.92], "Rh": "2.63 to 2.74"}, "height_over_the_clean_face's_outermost_heavy_atom_ang": 0.0, "binding_energy_eV": {"r²SCAN": 306.74, "RPBE": 306.74, "PBEsol": 306.74}, "shifts": [{"from": "the substrate's own line", "eV": {"r²SCAN": -0.48, "RPBE": -0.48, "PBEsol": -0.48}, "initial-state_part_in_r²SCAN_eV": -0.54, "final-state_part_in_r²SCAN_eV": 0.06}], "in_r²SCAN": {"bader_charge_without_and_with_the_hole_e": [0.0, -0.12], "correction_for_the_hole's_images_already_included_eV": 0.0}}, {"line": "Rh 3d5/2", "atom": "Rh8", "which_is": "surface Rh bonded to 9 Rh, and to N and Si of the species", "atoms_like_it_with_itself": 1, "bond_lengths_ang": {"Rh": "2.65 to 2.78", "species N": [2.17], "species Si": [2.64]}, "height_over_the_clean_face's_outermost_heavy_atom_ang": 0.1, "binding_energy_eV": {"r²SCAN": 307.22, "RPBE": 307.18, "PBEsol": 307.18}, "shifts": [{"from": "the substrate's own line", "eV": {"r²SCAN": 0.0, "RPBE": -0.04, "PBEsol": -0.04}, "initial-state_part_in_r²SCAN_eV": -0.2, "final-state_part_in_r²SCAN_eV": 0.2}], "in_r²SCAN": {"bader_charge_without_and_with_the_hole_e": [0.06, -0.05], "correction_for_the_hole's_images_already_included_eV": 0.0}}, {"line": "Rh 3d5/2", "atom": "Rh9", "which_is": "surface Rh bonded to 9 Rh, and to N of the species", "atoms_like_it_with_itself": 1, "bond_lengths_ang": {"Rh": "2.65 to 2.78", "species N": [2.18]}, "height_over_the_clean_face's_outermost_heavy_atom_ang": 0.1, "binding_energy_eV": {"r²SCAN": 307.17, "RPBE": 307.13, "PBEsol": 307.13}, "shifts": [{"from": "the substrate's own line", "eV": {"r²SCAN": -0.05, "RPBE": -0.09, "PBEsol": -0.08}, "initial-state_part_in_r²SCAN_eV": -0.22, "final-state_part_in_r²SCAN_eV": 0.17}], "in_r²SCAN": {"bader_charge_without_and_with_the_hole_e": [0.08, -0.04], "correction_for_the_hole's_images_already_included_eV": 0.0}}], "agreement_of_the_functionals": {"shifts_whose_sign_they_agree_on": 5, "shifts_whose_sign_they_disagree_on": 0, "other_shifts_within_0.1_eV_of_zero_in_one_or_more": 4, "their_mean_span": "0.13 eV, or 46% of the shifts' mean size"}, "clean_face's_top_atoms'_binding_energies_in_r²SCAN_eV": ["Rh bonded to 9 Rh, 0.0 Å deep: 306.79", "Rh bonded to 12 Rh, 2.2 Å deep: 307.41"], "structure": {"about": "In Å, with z along the outward normal. The atoms with lines are numbered, and the rest of the species and the slab's nearest atoms follow.", "cell_ang": [[10.714, 0.0, 0.0], [-5.357, 9.279, 0.0], [0.0, 0.0, 22.0]], "atoms": ["Si1 0.00 0.00 0.00", "N2 -0.19 1.82 0.18", "C3 2.25 -0.94 1.44", "C4 -1.28 2.58 0.81", "N5 0.88 -0.50 1.40", "Rh6 1.02 -0.64 -1.96", "Rh7 -0.32 -3.03 -2.12", "Rh8 -0.31 1.72 -1.98", "Rh9 -1.71 -0.68 -1.98", "C 1.08 2.39 0.69", "H 1.16 3.44 0.37", "H 1.95 1.84 0.30", "H 1.09 2.35 1.78", "H -2.23 2.36 0.34", "H -1.08 3.65 0.66", "H -1.33 2.38 1.89", "C 0.34 -0.25 2.72", "H 2.63 -1.10 0.43", "H 2.35 -1.89 1.99", "H 2.90 -0.20 1.94", "H 0.33 -1.17 3.33", "H -0.69 0.12 2.67", "H 0.93 0.49 3.27", "C -2.86 -0.19 0.79", "N -1.65 -0.78 0.20", "C -1.54 -2.15 0.73", "H -2.74 -0.03 1.87", "H -3.70 -0.88 0.62", "H -3.13 0.75 0.30", "H -0.64 -2.65 0.37", "H -1.51 -2.12 1.83", "H -2.42 -2.73 0.41", "H 1.11 -2.21 -1.14", "Rh 2.40 1.66 -2.14", "Rh 1.04 4.00 -2.15", "Rh -3.02 1.67 -2.14", "Rh -0.30 -4.52 -4.29", "Rh -2.99 -3.00 -2.14", "Rh -1.64 -5.31 -2.14", "Rh -1.63 -2.20 -4.27", "Rh -1.66 4.00 -2.14", "Rh -4.35 -0.67 -2.14", "Rh 1.03 -5.32 -2.14", "Rh 1.03 -2.20 -4.28", "Rh 3.72 -0.66 -2.13", "Rh -2.96 0.10 -4.26", "Rh -0.30 0.11 -4.22", "Rh -1.63 2.41 -4.26", "Rh 2.40 -3.00 -2.10", "Rh 1.03 2.41 -4.27", "Rh 2.36 0.10 -4.27"]}, "run_times": ["the ground state of a slab in VASP, in PBEsol and then RPBE and then r²SCAN (93 atoms): 2,912 s on 16 vCPUs (AMD EPYC).", "a core hole of a slab in VASP, in PBEsol and then RPBE and then r²SCAN, 9 runs (93 atoms): 1,489 to 4,922 s each on 16 vCPUs (AMD EPYC, Intel Xeon)."]}